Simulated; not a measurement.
{"material": "amorphous SiO₂/largely crystalline HfO₂ with an oxide layer of 50% Mg and 50% Ti", "family": "dipole layers between amorphous silica and largely crystalline hafnia", "design": {"dopant": "Mg", "codopant": "Ti", "share": 50}, "added_cations_1e14_per_cm2": {"Mg": 3.63, "Ti": 3.63}, "method": "Learned potentials made this structure. NEP89 quenched the two films, and PET-MAD relaxed them, and then, with every mass set to 25 u, melted the middle of the stack at 5000 K, held it at 3200 K for 4.5 ps, cooled it to 1400 K in 9 ps and then to 100 K, and relaxed it. r²SCAN at 500 eV (PAW, Γ point, dipole correction) then relaxed it for up to 12 steps, towards 0.12 eV/Å. Atoms tagged 0 stayed where the potentials put them, and those tagged 2 moved as one body. The undoped stacks' and crystalline oxides' values were calculated beforehand in the DFT code, with the same PAW files. A threshold shift is the vacuum step of a blank, which is the same stack with a layer of HfO₂, less this stack's.", "check_against_measurements": "This method missed its check: for six elements, differences between mean shifts were 0.32 V off, where 0.25 was allowed and predicting no change gives 0.44. That supports a large change's direction, and not its size. The other quantities are unchecked. Measured with Ti alone, in other stacks: about +0.25 V for 1 nm of its oxide (Maeng et al., Applied Physics Letters 96, 082905, 2010).", "limits": "There is no silicon channel, gate metal or fixed charge, and the layer was put at the interface by hand. The potentials have no explicit long-range electrostatics. PET-MAD's energies favour large dipoles more than r²SCAN's do, so it probably exaggerates differences between layers. The slab's free faces can set its gap. The melt's height is fixed by an assumed volume for each oxide, which the added thickness mostly repeats.", "note": "This is one small glass. Its step scatters from glass to glass by 0.6 to 1.2 V, depending on the layer, so only the mean of many is a prediction. A state's shares are as the DFT code divides it among the atoms, and another division would give other shares.", "zero_of_the_shifts": "The blank only adds HfO₂ to HfO₂, which should shift nothing, yet its vacuum step lies 0.26 ± 0.05 V from that of the stack with no layer, for an unknown cause. So the zero of these shifts is unsure by about that much, and those from the blank were mostly more negative than the measured ones. This layer's mean shift is negative from the blank and positive from the stack with no layer, so the calculation doesn't show which way it moves a threshold.", "threshold_shift_of_all_cells_V": {"mean": -0.203, "standard_error": 0.084, "cells": 128, "mean_from_the_stack_with_no_layer": 0.062}, "r2SCAN": {"vacuum_step_hafnia_less_silica_eV": -1.556, "slab_gap_eV": 2.808, "highest_filled_state_shares": {"O": 0.95, "Si": 0.04, "Hf": 0.0, "Mg": 0.02, "Ti": 0.0}, "lowest_empty_state_shares": {"O": 0.19, "Si": 0.0, "Hf": 0.03, "Mg": 0.0, "Ti": 0.77}, "threshold_shift_V": -0.124, "largest_force_left_eV_per_angstrom": 0.094, "dopants": {"Mg": {"effective_coordination_number": 3.8, "oxygen_bond_angstrom": 2.01, "share_of_its_oxygens_on_Si": 0.57, "share_of_its_oxygens_on_Hf": 0.57}, "Ti": {"effective_coordination_number": 4.39, "oxygen_bond_angstrom": 1.876, "share_of_its_oxygens_on_Si": 0.28, "share_of_its_oxygens_on_Hf": 0.72}}, "Si_O_Si_bridges": 40, "oxygens_on_one_Si": 16, "O_O_bonds": 0}, "structure_from_the_learned_potentials": {"cell_angstrom": [10.5, 10.5, 29.0], "elements": "O O Si O O Si O Si Si O O O Si O O O O O O O O O O Si O O O O O Si Si O Si Si O O O O Si O O O O Si Si O Si Si Si O O Si Si O Si O O O Si O O O Si O Si O O Si O O O Si O O Hf O O O Hf O Hf O O O O O O Hf O O Hf O O O O O Hf O Hf O Hf O Hf O Hf Hf O Hf Hf Hf O Hf O O Hf O O Hf O Hf O Hf O O O O O O O O Hf Hf O Hf O O O O Hf O Hf O O O Mg O O Mg Ti O O O O Mg Ti O Mg O Ti O Ti O O O", "tags": "10111001000001111011110001100110010111100010001010000010110100100001101012122121121112211211112112221122221222212121212211221221111211122221121211111111111111111111", "positions_angstrom": [[8.787, 5.603, 14.081], [4.267, 9.809, 9.006], [1.835, 0.49, 12.192], [8.614, 2.091, 17.648], [0.392, 1.277, 12.321], [1.011, 0.326, 6.958], [6.202, 9.382, 7.085], [6.713, 1.452, 12.976], [4.406, 6.244, 7.427], [1.91, 1.123, 5.857], [3.037, 5.492, 7.818], [6.726, 3.792, 5.398], [10.164, 8.204, 6.846], [0.983, 6.349, 10.314], [8.205, 1.778, 13.558], [2.344, 0.481, 10.653], [8.806, 3.499, 11.65], [7.624, 4.59, 7.816], [2.39, 8.442, 10.182], [6.566, 10.325, 13.025], [3.001, 5.654, 11.484], [1.574, 9.53, 12.881], [8.337, 10.475, 8.076], [10.288, 6.881, 9.387], [7.386, 8.302, 9.124], [1.886, 3.98, 9.597], [8.549, 9.639, 11.26], [5.408, 3.419, 7.679], [9.9, 5.67, 8.381], [4.902, 7.242, 14.786], [7.801, 9.35, 12.713], [10.489, 1.35, 7.664], [3.357, 1.663, 6.384], [1.649, 4.964, 10.85], [8.288, 2.269, 6.744], [0.766, 4.39, 12.099], [3.923, 6.769, 13.546], [3.641, 4.014, 13.368], [8.033, 8.229, 10.59], [9.252, 4.658, 5.894], [2.946, 2.609, 7.665], [0.332, 9.541, 6.232], [5.69, 8.643, 14.841], [2.288, 4.052, 7.993], [7.985, 3.82, 6.425], [8.599, 2.178, 9.38], [7.768, 2.822, 10.616], [4.647, 9.438, 7.464], [2.701, 9.837, 9.543], [0.233, 6.815, 6.211], [1.908, 10.267, 8.183], [6.268, 4.406, 8.669], [8.918, 1.454, 7.982], [4.84, 5.424, 6.061], [3.817, 2.444, 13.785], [10.433, 8.205, 8.46], [6.106, 6.131, 14.785], [6.675, 3.899, 10.1], [7.622, 9.087, 7.739], [9.132, 7.071, 10.514], [4.16, 0.255, 6.611], [5.475, 5.844, 8.636], [7.303, 2.307, 16.652], [4.175, 7.852, 7.217], [10.364, 5.351, 6.849], [8.543, 8.26, 6.686], [1.026, 4.237, 6.992], [4.159, 5.364, 12.617], [5.637, 5.29, 12.128], [4.233, 2.712, 5.467], [6.806, 1.774, 11.391], [5.255, 3.833, 6.083], [6.154, 2.592, 17.796], [6.8, 0.73, 23.542], [1.6, 3.304, 16.023], [6.803, 4.229, 23.552], [1.549, 0.728, 23.543], [0.868, 2.282, 17.63], [2.844, 9.47, 23.174], [0.582, 6.988, 13.1], [7.2, 5.815, 19.396], [9.57, 2.477, 21.783], [8.263, 7.758, 19.35], [3.911, 7.29, 16.09], [7.021, 0.941, 15.85], [9.241, 7.729, 23.595], [6.848, 5.976, 21.59], [7.251, 2.607, 19.552], [5.768, 4.166, 19.922], [6.845, 9.479, 21.585], [1.529, 5.787, 19.545], [2.842, 6.996, 18.456], [0.466, 6.209, 17.84], [0.413, 0.787, 19.875], [6.849, 2.486, 21.588], [0.066, 3.215, 14.44], [7.722, 5.607, 15.873], [1.597, 5.974, 21.59], [2.847, 2.473, 23.176], [6.801, 7.731, 23.544], [1.948, 6.568, 16.496], [0.468, 4.121, 19.964], [8.096, 9.476, 23.169], [4.317, 9.472, 21.783], [0.183, 0.727, 22.069], [8.097, 2.475, 23.173], [8.458, 9.785, 17.638], [8.097, 5.976, 23.176], [2.845, 5.971, 23.178], [0.182, 7.726, 22.07], [3.99, 7.723, 23.601], [7.154, 9.446, 19.4], [3.995, 4.222, 23.602], [5.717, 5.946, 17.897], [5.431, 7.724, 22.073], [2.947, 4.341, 19.592], [4.319, 5.974, 21.79], [1.868, 2.615, 19.45], [1.548, 7.723, 23.546], [0.186, 4.227, 22.073], [3.112, 2.34, 15.242], [1.661, 9.53, 19.478], [9.241, 0.724, 23.594], [9.568, 9.478, 21.777], [0.543, 7.936, 15.942], [3.989, 0.718, 23.596], [1.599, 2.483, 21.589], [3.395, 9.515, 18.303], [0.696, 7.763, 19.978], [8.314, 0.678, 19.723], [4.667, 7.699, 18.104], [5.436, 4.226, 22.077], [8.289, 4.198, 19.702], [7.19, 9.465, 15.887], [5.692, 0.648, 19.848], [4.322, 2.476, 21.789], [1.595, 9.474, 21.587], [9.245, 4.225, 23.596], [5.431, 0.724, 22.071], [0.297, 9.612, 18.035], [9.581, 7.761, 17.616], [1.552, 4.226, 23.551], [1.2, 5.273, 15.111], [9.569, 5.976, 21.786], [7.181, 5.998, 12.887], [8.211, 7.705, 16.108], [5.64, 7.851, 19.887], [2.0, 7.756, 11.87], [9.779, 2.522, 12.959], [5.415, 2.1, 13.692], [2.993, 1.4, 12.886], [5.994, 9.244, 17.626], [3.568, 2.254, 18.152], [0.184, 8.67, 14.127], [0.126, 5.368, 13.629], [7.462, 3.654, 15.805], [4.47, 4.125, 18.294], [7.23, 7.865, 12.046], [9.668, 0.688, 18.391], [8.429, 5.845, 17.698], [4.182, 0.691, 18.746], [2.895, 0.761, 20.0], [8.706, 9.238, 14.028], [2.71, 4.656, 16.96]]}, "structure_after_r2SCAN": {"cell_angstrom": [10.5, 10.5, 29.0], "elements": "O O Si O O Si O Si Si O O O Si O O O O O O O O O O Si O O O O O Si Si O Si Si O O O O Si O O O O Si Si O Si Si Si O O Si Si O Si O O O Si O O O Si O Si O O Si O O O Si O O Hf O O O Hf O Hf O O O O O O Hf O O Hf O O O O O Hf O Hf O Hf O Hf O Hf Hf O Hf Hf Hf O Hf O O Hf O O Hf O Hf O Hf O O O O O O O O Hf Hf O Hf O O O O Hf O Hf O O O Mg O O Mg Ti O O O O Mg Ti O Mg O Ti O Ti O O O", "tags": "10111001000001111011110001100110010111100010001010000010110100100001101012122121121112211211112112221122221222212121212211221221111211122221121211111111111111111111", "positions_angstrom": [[9.029, 5.651, 14.019], [4.267, 9.809, 9.006], [2.014, 0.595, 12.178], [9.049, 2.056, 17.477], [0.562, 1.373, 12.309], [1.011, 0.326, 6.958], [6.202, 9.382, 7.085], [6.889, 1.486, 13.011], [4.406, 6.244, 7.427], [1.91, 1.123, 5.857], [3.037, 5.492, 7.818], [6.726, 3.792, 5.398], [10.164, 8.204, 6.846], [1.013, 6.346, 10.256], [8.403, 1.837, 13.506], [2.444, 0.55, 10.622], [8.837, 3.583, 11.606], [7.624, 4.59, 7.816], [2.387, 8.489, 10.215], [6.774, 10.358, 13.104], [3.1, 5.705, 11.396], [1.831, 9.646, 12.905], [8.337, 10.475, 8.076], [10.288, 6.881, 9.387], [7.386, 8.302, 9.124], [1.931, 3.972, 9.604], [8.647, 9.669, 11.188], [5.408, 3.419, 7.679], [9.9, 5.67, 8.381], [5.153, 7.241, 14.622], [7.983, 9.387, 12.678], [10.489, 1.35, 7.664], [3.357, 1.663, 6.384], [1.72, 5.013, 10.815], [8.288, 2.269, 6.744], [0.863, 4.42, 12.091], [4.134, 6.904, 13.352], [3.944, 4.12, 13.231], [8.073, 8.252, 10.573], [9.252, 4.658, 5.894], [2.946, 2.609, 7.665], [0.332, 9.541, 6.232], [5.907, 8.646, 14.832], [2.288, 4.052, 7.993], [7.985, 3.82, 6.425], [8.599, 2.178, 9.38], [7.797, 2.841, 10.61], [4.647, 9.438, 7.464], [2.712, 9.862, 9.54], [0.233, 6.815, 6.211], [1.908, 10.267, 8.183], [6.268, 4.406, 8.669], [8.918, 1.454, 7.982], [4.84, 5.424, 6.061], [4.021, 2.572, 13.717], [10.433, 8.205, 8.46], [6.333, 6.122, 14.56], [6.645, 3.841, 10.082], [7.622, 9.087, 7.739], [9.138, 7.058, 10.514], [4.16, 0.255, 6.611], [5.475, 5.844, 8.636], [7.717, 2.317, 16.535], [4.175, 7.852, 7.217], [10.364, 5.351, 6.849], [8.543, 8.26, 6.686], [1.026, 4.237, 6.992], [4.361, 5.47, 12.433], [5.819, 5.481, 11.886], [4.233, 2.712, 5.467], [6.899, 1.765, 11.42], [5.255, 3.833, 6.083], [6.646, 2.618, 17.746], [7.418, 0.631, 23.392], [1.653, 3.247, 15.949], [7.421, 4.13, 23.401], [2.167, 0.629, 23.392], [1.189, 1.959, 17.51], [3.462, 9.371, 23.023], [0.837, 7.056, 13.018], [7.782, 5.789, 19.242], [10.188, 2.378, 21.632], [8.778, 7.74, 19.189], [4.218, 7.109, 15.953], [7.318, 0.97, 15.76], [9.86, 7.63, 23.444], [7.466, 5.877, 21.44], [7.887, 2.57, 19.411], [6.387, 4.16, 19.782], [7.463, 9.38, 21.434], [2.107, 5.632, 19.356], [3.486, 6.728, 18.334], [0.902, 6.415, 17.842], [0.977, 0.69, 19.745], [7.467, 2.387, 21.438], [0.183, 3.229, 14.441], [7.875, 5.645, 15.876], [2.215, 5.875, 21.44], [3.465, 2.374, 23.026], [7.419, 7.632, 23.393], [2.246, 6.492, 16.388], [1.039, 3.972, 19.79], [8.714, 9.377, 23.018], [4.935, 9.373, 21.632], [0.801, 0.628, 21.918], [8.715, 2.376, 23.022], [8.905, 9.784, 17.417], [8.715, 5.877, 23.025], [3.464, 5.872, 23.027], [0.8, 7.627, 21.919], [4.608, 7.624, 23.45], [7.691, 9.454, 19.243], [4.613, 4.123, 23.452], [6.393, 5.927, 17.548], [6.049, 7.625, 21.922], [3.558, 4.124, 19.527], [4.937, 5.875, 21.639], [2.408, 2.479, 19.295], [2.167, 7.624, 23.395], [0.804, 4.128, 21.922], [3.283, 2.555, 15.162], [2.159, 9.416, 19.35], [9.86, 0.625, 23.443], [10.186, 9.379, 21.626], [0.855, 7.863, 15.76], [4.608, 0.619, 23.445], [2.217, 2.384, 21.439], [3.843, 9.327, 18.164], [1.378, 7.652, 19.902], [8.893, 0.637, 19.568], [5.182, 7.593, 17.929], [6.054, 4.127, 21.926], [8.89, 4.18, 19.544], [7.483, 9.492, 15.764], [6.237, 0.56, 19.703], [4.94, 2.377, 21.638], [2.213, 9.375, 21.436], [9.863, 4.126, 23.446], [6.049, 0.625, 21.92], [0.737, 9.511, 17.933], [9.944, 7.774, 17.391], [2.17, 4.127, 23.4], [1.568, 5.23, 14.98], [10.188, 5.877, 21.636], [7.412, 5.947, 12.782], [8.426, 7.698, 15.996], [6.188, 7.674, 19.694], [2.352, 7.826, 11.953], [9.932, 2.64, 12.886], [5.602, 2.148, 13.734], [3.185, 1.532, 12.823], [6.385, 9.311, 17.565], [4.062, 2.048, 17.946], [0.428, 8.726, 14.023], [0.339, 5.473, 13.607], [7.804, 3.673, 15.691], [5.082, 3.81, 18.33], [7.339, 7.925, 12.066], [10.255, 0.652, 18.2], [8.985, 5.801, 17.504], [4.714, 0.498, 18.584], [3.467, 0.624, 19.856], [8.957, 9.28, 13.945], [2.47, 4.534, 17.199]]}, "run_times": ["melt and quench of 2 cells with the learned potential PET-MAD, 64 runs (164 atoms): 3,174 to 5,339 s each on 4 vCPUs (AMD EPYC, Intel Xeon).", "r²SCAN relaxation, 128 runs (164 atoms): 105 to 850 s each on 16 vCPUs (AMD EPYC, Intel Xeon).", "HSE06 single point, 4 runs (164 atoms): 424 to 1,184 s each on 16 vCPUs (AMD EPYC, Intel Xeon)."]}